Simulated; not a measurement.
{"title": "H₂O₂ breaking the Si–O back bond of (*O)₂(*SiH)SiH, on Si(100)-(2×1), with one H on each dimer atom", "sort": "cleavage of a back bond", "process": "chemical etching, by neutral molecules or atoms in a vacuum, with no ions, light or solvent", "equation": "(*O)₂(*SiH)SiH + H₂O₂(g) → (*O)(*SiH)SiH(OH) + *OOH", "notation": "A star marks an atom that is bound to the rest of the solid, a dot a dangling bond, and (g) one molecule or atom in the gas.", "surface": "Si(100)-(2×1), with one H on each dimer atom. An O atom was put into each of two of the reacting atom's bonds to the solid.", "molecules": ["H₂O₂, hydrogen peroxide"], "series": [{"series": "A molecule breaks one of a surface atom's bonds (the proton's relay: none; the surface: Si(100)-(2×1), with one H on each dimer atom; the site: 1; the bond: to *O (a back bond); the atom's end groups: H; the atom's bonds to the solid: 3; the O atoms in its back bonds: 2)", "what_changes": "the etchant", "here": "H₂O₂"}, {"series": "A molecule breaks one of a surface atom's bonds (the etchant: H₂O₂; the proton's relay: none; the surface: Si(100)-(2×1), with one H on each dimer atom; the site: 1; the atom's end groups: H; the atom's bonds to the solid: 3; the O atoms in its back bonds: 2; the kind of bond: one to the solid)", "what_changes": "the bond", "here": "to *O (a back bond)"}, {"series": "A molecule breaks one of a surface atom's bonds (the etchant: H₂O₂; the proton's relay: none; the surface: Si(100)-(2×1), with one H on each dimer atom; the site: 1; the bond: to *O (a back bond); the atom's end groups: H; the atom's bonds to the solid: 3)", "what_changes": "the O atoms in its back bonds", "here": "2"}], "method": {"slab": "The slab was cut from the bulk crystal, with 7 atomic layers and an H-capped back. The lowest 2 layers and their H are held. For this record DFT relaxed all but the 32 held atoms of the slab's 82 (Si₅₆H₂₄O₂), in a periodic cell of 10.87 by 10.87 Å at 90° (1.18 nm²) that is 25 Å high. The cell's sides and the held atoms' places were set beforehand, with our DFT code, another plane-wave PAW code.", "dft": "Plane-wave PAW DFT in VASP 6.6.1, with a cutoff of 500 eV, a 2×2 mesh of k-points shifted from Γ by 0.5 and 0.5 of a step, Gaussian smearing of 0.01 eV and a dipole correction. Each gas is one molecule in a box, at the same cutoff. The PAW datasets are VASP's H_GW, O_GW_new and Si, whose projectors are applied in real space on slabs. Structures were converged on r²SCAN+rVV10's own forces, to 0.03 eV/Å unless a doubt says otherwise, by our optimiser, in which a learned potential only chooses the next point. Each energy is then a single point from a fresh start, with its total moment held at a whole number. Where a closed shell on a slab had orbitals that polarise easily, or a narrow gap, a start with opposed moments was tried too, and a triplet if that won, if the gap was narrow or, in r²SCAN+rVV10, if one atom had filled and empty levels close together. A molecule with a small gap was tried at other total moments. Other methods began from r²SCAN+rVV10's moments, and on a slab kept an open shell's total. The lowest state is given, and that search can miss a lower one. The values in HSE06-D3(BJ), rev-vdW-DF2 and RPBE are such single points on r²SCAN+rVV10's structures, and not those methods' own minima or saddles. RPBE has no dispersion term, so can put a state that dispersion binds, as it does a large adsorbed molecule, far too high. Short launches in RPBE start each run, seed its spins, and print the charges of r²SCAN+rVV10's orbitals, which they then hold still. Their energies and forces, of which VASP can warn, aren't used. HSE06's exact exchange is on VASP's coarser grid (PRECFOCK = Fast), which by an estimate puts about 1% of such cases off by 0.02 to 0.05 eV, or over 10% of a small value.", "search": "Paths were searched with the potential PET-MAD (PET-MAD-S 1.6, learned from r²SCAN without spin), with D3(BJ) added. From 2 choices of reacting atoms it relaxed 80 poses with the bonds half made, tried to climb from 16 of them to saddles, and drove the bonds from 26 other starts, and found 0 paths. A path, or another reaction altogether, may exist. Beside those counts, a second search from 40 new starts, with another learned potential, offered DFT no further path. Paths that begin after some other reaction were refused. That was so for 2 of the first search's tries, so another reaction may come first. Products with no other broken bond were also sought from every side of the bond. A further try sought open lines along which to lead the etchant to the bond, but none looked promising in PET-MAD, so DFT followed none.", "zero_point_terms": "They are harmonic, from the vibrations of 11 atoms at and around the reacting bonds, with all the others held. DFT's are from central differences of 0.03 Å, which soften the turning of an X–H, so that a free H₂'s or HF's reads up to about 200i cm⁻¹. "}, "known_errors": ["Where 17 saddles from the same search were set against experiments, mostly for small molecules on silicon and metals, r²SCAN+rVV10's energy from the gas was off by 0.38 eV on average (70% of their mean size), and too low in 16. Against seven measured activation energies of eliminations from silanes, halodisilanes and germanes in the gas, r²SCAN+rVV10 with zero-point terms was off by 0.18 eV on average (8%), and missed our mark on the changes between like reactions (0.28 eV off, or about 100% of their mean size). On those molecules ωB97M-V (7%) and CCSD(T) (5%) met our marks. The highest step of one atom's removal didn't predict the measured activation energies of eight whole etches of Si and SiO₂, and missed our mark. Three of those, all by halogens or their atoms, had a stage for which no path to a stable product was found, and the other five were off by 0.8 eV on average (about 80%). These checks, and any counts of repeated searches, are from calculations in our DFT code, another code. The quickest 26 of 28 steps that were searched afresh in both codes had the same sort of outcome, though in one a search found only a part of the path. Their r²SCAN+rVV10 barriers and other energies differed by a mean 0.018 eV (under 2%), and by at most 0.05 eV but for two reaction energies (0.13 and 0.28 eV), whose searches probably found different products. The other 2 weren't compared.", "In a random 44 steps with a whole barrier, a harder search from another seed moved that by a mean 0.04 eV (3%), and lowered no highest saddle by over 0.05 eV, but in two it found only a barrier 0.3 or 0.5 eV (5 or 48%) higher. Of eight with a partial or stray path, it lowered one by 1.05 eV (75% of those barriers' mean). Of 11 with no barrier, it gave a saddle in one. ", "Energies are electronic ones, extrapolated to no smearing, with no zero-point, thermal or entropy terms and no spin–orbit coupling. They hold for this slab and coverage, and the slab's size wasn't varied for this case."], "doubts": ["In this step both of the molecule's halves form new bonds. A step in which one atom is taken and the rest escapes as a radical wasn't searched, and may be easier.", "This is the flat monohydride, whereas a wafer that was last cleaned in HF is rougher and richer in H."], "reacting_bonds": {"mechanism_searched": "The reacting Si atom gains OH, and the O atom from which it parts gains OH.", "where_the_product's_search_began": "directly", "bonds_to_form": ["Si49–O83", "O82–O84"], "bonds_to_break": ["O83–O84", "Si49–O82"]}, "outcome": "No path for this step was found, so the barrier is unknown. The search ended thus: “The search with the potential found no path.” The product is the lowest that a separate search with the potential found, relaxed by DFT.", "values": [{"quantity": "barrier", "definition": "No path was found.", "eV": null}, {"quantity": "reaction energy", "definition": "The energy of the surface after the step less that of the reactants apart. It's negative where the step releases energy.", "eV": {"r²SCAN+rVV10": -0.39, "HSE06-D3(BJ)": -0.17, "rev-vdW-DF2": -0.42, "RPBE": 0.3}, "agreement": "The slab's 3 methods with dispersion agree on the sign, and span 0.25 eV, or 64% of r²SCAN+rVV10's value. RPBE, without dispersion, has the opposite sign to r²SCAN+rVV10.", "zero_point_term_to_add_eV": {"r²SCAN+rVV10": 0.04}}], "states": {"about": "All of these are r²SCAN+rVV10's, unless a key names another method. An atom's number is its place in the cell, and a bonded neighbour is any atom within about 1.3 times the sum of the covalent radii, which at a saddle can be a mere contact. Energies count from the surface before the step, with any arriving gas far away. Stiff vibrations are the harmonic ones above 1300 cm⁻¹, of the atoms around the reacting bonds alone. A slab's gap and edges are those of the whole thin slab at its k-points, surface states and underside included, so they aren't the material's own. Those points omit Γ, so they can overstate even the slab's gap, and serve only to compare states. Where a molecule has no bound empty level, its LUMO is a state of its box. The dipole is the whole cell's, and is positive where its positive end is on top. Bader's charges are left out where their basins were doubtful, and on a slab with covalent bonds between like atoms, where their signs can mislead. Hirshfeld's are on another scale, and are usually several times smaller. ", "in_order": [{"state": "the surface before the step", "is": "a minimum", "lengths_Å": {"Si49–O82": 1.62}, "stiff_vibrations_per_cm": [2148, 2225], "bonded_neighbours_Å": {"Si49": "H73 1.48, O81 1.62, O82 1.62, Si52 2.40", "O82": "Si49 1.62, Si41 1.65"}, "hirshfeld_charges_e": {"Si49": 0.38, "O82": -0.3}, "gap_eV": {"r²SCAN+rVV10": 1.78, "HSE06-D3(BJ)": 2.23}, "band_edges_from_the_vacuum_eV": {"r²SCAN+rVV10": {"highest_filled": -5.26, "lowest_empty": -3.48}, "HSE06-D3(BJ)": {"highest_filled": -5.53, "lowest_empty": -3.29}}, "dipole_e_Å": 0.0, "angles_deg": {"Si49–O82–Si41": 139}}, {"state": "the arriving gas", "is": "a molecule of H₂O₂", "lengths_Å": {"O83–O84": 1.45}, "stiff_vibrations_per_cm": [1326, 1430, 3721, 3733], "bonded_neighbours_Å": {"O83": "H85 0.97, O84 1.45", "O84": "H86 0.97, O83 1.45"}, "hirshfeld_charges_e": {"O83": -0.16, "O84": -0.16}, "homo_lumo_gap_eV": {"r²SCAN+rVV10": 5.91, "HSE06-D3(BJ)": 7.35}}, {"state": "the surface after the step", "is": "a minimum", "energy_eV": -0.39, "lengths_Å": {"Si49–O83": 1.62, "O82–O84": 1.48, "O83–O84": 3.29, "Si49–O82": 3.24}, "stiff_vibrations_per_cm": [1390, 2150, 2192, 3415, 3589], "bonded_neighbours_Å": {"Si49": "H73 1.48, O83 1.62, O81 1.67, Si52 2.35", "O82": "O84 1.48, Si41 1.70", "O83": "H85 0.97, Si49 1.62", "O84": "H86 0.98, O82 1.48"}, "hirshfeld_charges_e": {"Si49": 0.37, "O82": -0.13, "O83": -0.31, "O84": -0.12}, "gap_eV": {"r²SCAN+rVV10": 1.83, "HSE06-D3(BJ)": 2.27}, "band_edges_from_the_vacuum_eV": {"r²SCAN+rVV10": {"highest_filled": -5.63, "lowest_empty": -3.8}, "HSE06-D3(BJ)": {"highest_filled": -5.88, "lowest_empty": -3.61}}, "dipole_e_Å": -0.2}]}, "structures": {"about": "Positions in Å of the reacting groups and the atoms that hold them, with the vacuum along +z. The minima and saddles are r²SCAN+rVV10's. The slab is periodic in its plane, so two bonded atoms may be printed a cell apart.", "the surface before the step": "Si41 4.31 6.91 13.76; Si49 3.45 4.70 15.72; Si52 5.07 3.08 15.04; H73 3.37 4.78 17.19; O81 1.96 4.42 15.13; O82 3.73 6.19 15.13", "the surface after the step": "Si41 4.20 7.06 13.77; Si49 3.47 3.89 16.13; Si52 5.27 2.83 15.06; H73 2.75 2.84 16.91; O81 2.45 4.45 14.92; O82 3.38 7.01 15.26; O83 3.78 5.10 17.15; O84 1.91 6.95 15.18; H85 3.82 5.98 16.73; H86 1.81 5.98 15.26"}, "run_times": ["relaxations with the learned potential PET-MAD and D3(BJ) (82 atoms): 81 s on 8 vCPUs (AMD EPYC).", "search for the lowest product with the learned potential PET-MAD and D3(BJ), 2 runs (86 atoms): 460 to 617 s each on 16 vCPUs (AMD EPYC).", "search for the step's paths with the learned potential PET-MAD and D3(BJ), 2 runs (86 atoms): 1,767 to 5,606 s each on 16 vCPUs (AMD EPYC, Intel Xeon).", "starts for a second search with the learned potential PET-MAD and D3(BJ), 2 runs (86 atoms): 312 to 388 s each on 8 vCPUs (AMD EPYC).", "searches for saddles and their ends with a learned potential, and not DFT, 2 runs (86 atoms): 220 to 293 s each on one shared H100.", "single points of a molecule or a capped cluster in HSE06-D3(BJ), ωB97M-V, r²SCAN+rVV10, in a triple-zeta basis, in PySCF, 4 runs (4 to 20 atoms): 19 to 181 s each on 8 vCPUs (AMD EPYC, Intel Xeon).", "CCSD(T) of a molecule or a capped cluster in a triple-zeta basis, with MP2 in a quadruple-zeta one, in PySCF, 2 runs (4 to 16 atoms): 10 to 332 s each on 8 vCPUs (AMD EPYC).", "CCSD(T) of a molecule or a capped cluster in a triple-zeta basis, with MP2 in a quadruple-zeta one, in PySCF, 2 runs (20 atoms): 540 to 594 s each on 16 vCPUs (AMD EPYC).", "search for open lines to the bond with the learned potential PET-MAD and D3(BJ) (86 atoms): 716 s on 16 vCPUs (AMD EPYC).", "search for an intact product with the learned potential PET-MAD and D3(BJ) (86 atoms): 612 s on 16 vCPUs (AMD EPYC)."]}